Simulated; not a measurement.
{"formula": "C15H10O2", "space_group": "P-1", "property": "spin–orbit splittings at the band edges", "method": {"name": "r²SCAN with spin–orbit coupling", "program": "dft", "known_error": "In our tests on 11 semiconductors with no atom heavier than tellurium, r²SCAN's split-off energies were typically 5% under the measured ones (in Carrier and Wei, arXiv:cond-mat/0403409), while its gaps are usually too narrow, and its spin splittings have had only one test against measurement (Sakano et al., arXiv:1205.3005)."}, "notes": ["The bands, and so the gap, were made self-consistent with spin–orbit coupling, with no atom moved.", "The crystal has an inversion, which with time reversal keeps every level twofold, so no band's spins are split.", "Coordinates of k are in the reciprocal axes of the conventional cell.", "The remaining notes are on the crystal's structure and ground state.", "In a crystal of molecules, the gap in r²SCAN+rVV10 was typically 35 to 45% narrower than by G₀W₀ in our tests."], "structure": {"cell": {"a": 6.055, "b": 8.597, "c": 9.972, "alpha": 97.09, "beta": 92.94, "gamma": 101.29}, "sites": [["C", "2i", 0.0076, 0.451, 0.1934], ["C", "2i", 0.0459, 0.4221, 0.7059], ["C", "2i", 0.0799, 0.2161, 0.9912], ["C", "2i", 0.1292, 0.7976, 0.9543], ["C", "2i", 0.131, 0.6651, 0.3958], ["C", "2i", 0.1662, 0.6798, 0.855], ["C", "2i", 0.2185, 0.4627, 0.1401], ["C", "2i", 0.2528, 0.3462, 0.0383], ["C", "2i", 0.2631, 0.8589, 0.5611], ["C", "2i", 0.2894, 0.9973, 0.6522], ["C", "2i", 0.3357, 0.6376, 0.4403], ["C", "2i", 0.3467, 0.058, 0.2736], ["C", "2i", 0.3747, 0.1949, 0.3669], ["C", "2i", 0.4252, 0.762, 0.5483], ["C", "2i", 0.4886, 0.0367, 0.7355], ["H", "2i", 0.1091, 0.1256, 0.912], ["H", "2i", 0.1662, 0.0732, 0.6547], ["H", "2i", 0.1929, 0.0223, 0.2075], ["H", "2i", 0.2639, 0.9001, 0.9892], ["H", "2i", 0.244, 0.2644, 0.3758], ["H", "2i", 0.329, 0.6878, 0.813], ["H", "2i", 0.3547, 0.5634, 0.1762], ["H", "2i", 0.4149, 0.3577, -0.0048], ["H", "2i", 0.4149, 0.5425, 0.3991], ["H", "2i", 0.481, 0.8549, 0.1921], ["O", "2i", 0.0832, 0.7991, 0.4697], ["O", "2i", 0.2359, 0.3913, 0.7073]], "relaxed_in": "r²SCAN+rVV10", "starting_structure": "a measured one from the Crystallography Open Database"}, "values": {"r²SCAN_gap_without_the_coupling_eV": 2.73, "r²SCAN_gap_with_the_coupling_eV": 2.73, "valence_top_at": "near k = (0, 0, 0.17)", "conduction_bottom_at": "zone-boundary point k = (0.5, −0.5, 0)", "valence_spin_splitting_meV": 0, "valence_spin_splitting_coefficient_α_eV_Å": 0, "conduction_spin_splitting_meV": 0, "conduction_spin_splitting_coefficient_α_eV_Å": 0}, "ground_state": {"method": "r²SCAN+rVV10", "program": "dft", "energy_above_hull_meV_per_atom": 223, "magnetic_order": "none"}, "notes_on_the_results": {"notes": ["Without the coupling, neither edge is a threefold level that lies clear of the other bands, so no split-off energy is given."]}, "run_times": {"this_property": ["r²SCAN single point, 2 runs (54 atoms): 4 s (24 k-points) and 9 s (84 k-points) on 16 vCPUs (AMD EPYC).", "r²SCAN single point with band energies, 2 runs (54 atoms, 24 k-points): 12 s (bands at 67 k-points) and 34 s (bands at 85 k-points) on 16 vCPUs.", "r²SCAN+SOC single point with band energies (54 atoms, 24 k-points, with a search for the band edges over many further k-points): 37 s on 16 vCPUs (Intel Xeon).", "Together these used 26 vCPU-minutes."]}}